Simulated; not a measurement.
{"formula": "Sr2Ti7O16", "space_group": "R-3", "property": "barrier to an ion's migration", "of": {"ion": "Sr", "charge": 2, "mechanism": "vacancy", "path": "the easiest"}, "method": {"name": "HSE06 in a supercell, on paths from nudged elastic bands in the learned potential PET-MAD", "program": "The DFT code, with UPET 0.3.1 and ASE 3.30 for the paths", "known_error": "In our tests on 21 barriers of charged defects in insulators, nearly all of them vacancies, HSE06 missed the measured one by 0.16 eV on average and was too low in 17, where r²SCAN missed by 0.13 eV."}, "notes": ["The barrier is the least energy, above the lowest form of one isolated vacancy, at which the hops that were found join into an endless path. The energy to make the vacancy, its binding to other defects, and zero-point motion are left out.", "The supercell has 100 atoms and repeats every 10.9 Å, with the crystal's lattice held. The vacancy is made by removing Sr²⁺, against a uniform background charge, so no polaron goes with it. The lattice is r²SCAN's, and HSE06's own could give another barrier. The potential has no notion of charge, so its own energies may be those of another charge.", "The potential's own figures and the size corrections come from structures that the learned potential PET-MAD relaxed and DFT didn't. The potential was trained on r²SCAN, and has no notion of charge.", "Each energy has its own size correction, for the strain between the defect and its periodic copies, which the potential finds in a cell of 200 atoms. By a sum over point charges, the charge's interaction with its copies makes the barrier too high by about 0.6 eV divided by the static permittivity, which wasn't calculated.", "HSE06 samples the supercell's whole zone with one special k-point.", "The search follows a limited number of forms and hops, and can miss a lower path.", "Fixed settings of the search for hops, unless a run says otherwise: BFGS relaxes the defect's forms to 0.015 eV/Å or for 150 steps, whichever comes first. Each hop is first relaxed halfway along, in up to 5 of the roomiest ways past the atoms in between. Only hops that may bear on a barrier, and a few more, get a band, by one of those ways. Another way gets one only if its middle lies below that band's top, so a lower way can be missed. A band starts with 5 to 9 images between its ends, and has springs of 1 eV/Å² and the improved tangent. FIRE moves it to 0.3 eV/Å or for 25 steps, and then, with its top image climbing and looser limits for the others, to 0.04 eV/Å or for 80 steps. A band that passes a resting place is split there. A top image that hasn't settled is then moved on its own, by BFGS. A hop is given up if its ends relax to other places, if over 0.12 eV/Å is left on its top image, or if an atom jumps over 2.2 Å between images. In a larger cell BFGS relaxes each form and saddle to 0.01 eV/Å or for 110 steps, with a saddle kept from moving along its unstable mode, or along its band if none is found. It counts as lost there if its fastest atom's distance to one of its 4 nearest neighbours changes by over 0.3 Å. Any band still running 120 minutes into the search is stopped, and so is any relaxation at 180 minutes.", "Fixed settings of the denser bands in PET-MAD: up to 12 hops that still have no saddle, and may decide the easiest path or the barrier that was asked for, get such bands from two starts, and keep the lower. Those have 7 to 35 images between their ends, whatever number the run has set, and springs of 5 eV/Å². FIRE moves them whole for up to 250 steps, and only then do their top images climb, by BFGS. They are given up 220 minutes into the search, and in this potential the search's other two limits on time are 180 minutes longer than usual.", "Fixed settings of DFT's correction of a hop: it takes up to 10 quasi-Newton steps, which start from the potential's force constants and move no atom over 0.2 Å. They end once the next is predicted to change the energy by under 0.02 eV, or 0.06 after the last that is allowed, and that change is added. A saddle whose first forces reach 0.15 eV/Å (rms) is also tested by a step off it, if any step is left. HSE06 takes its own such steps after the semilocal functional's, from that one's geometry and force constants wherever it has settled the cell.", "The remaining notes are on the crystal's structure and ground state.", "The gap in r²SCAN is typically 20 to 30% too narrow, by our tests."], "structure": {"cell": {"a": 6.094, "c": 25.025}, "sites": [["Sr", "6c", 0, 0, 0.3333], ["Ti", "3a", 0, 0, 0], ["Ti", "18f", 0.0007, 0.3731, 0.8831], ["O", "6c", 0, 0, 0.2323], ["O", "6c", 0, 0, 0.4322], ["O", "18f", 0.0059, 0.2699, 0.9551], ["O", "18f", 0.0171, 0.2837, 0.1373]], "relaxed_in": "r²SCAN", "starting_structure": "a guess, made by putting other elements into a known structure and scaling its cell"}, "values": {"barrier_eV": 1.3, "path_crosses_the_crystal": "in the ab plane", "hops_calculated_in_DFT": [{"between": "two Sr sites", "length_Å": 3.52, "direction": "along ⟨1 −1 0⟩", "saddle_above_the_lowest_form_eV": 1.3}], "neighbours_of_the_moving_ion": {"at_the_limiting_saddle": "2 O at 2.28 Å, 8 more O at 2.74 to 3.05 Å and 4 Ti at 3.14 to 3.18 Å", "nearest_other_atom_there": "O at 3.69 Å", "nearest_O_there_had_they_not_moved": "1.81 Å", "nearest_O_when_it_is_on_its_lattice_site": "8 at 2.48 to 2.55 Å"}, "size_correction_in_the_barrier_eV": -0.06, "by_the_learned_potential_alone": {"barrier_eV": 1.24, "energies_along_the_limiting_hop_without_size_correction_eV": [0.0, 0.4, 0.99, 1.31, 0.97, 0.39, 0.0], "limiting_hop_bows_by_Å": 0.0}}, "ground_state": {"method": "r²SCAN", "program": "dft", "energy_above_hull_meV_per_atom": 69, "magnetic_order": "none"}, "notes_on_the_results": {"notes": ["For comparison, r²SCAN by the DFT code puts the limiting saddle 1.28 eV above the same form of the vacancy, with the same correction for the cell's size, where HSE06 has 1.30.", "On the vacancy as r²SCAN had relaxed it, HSE06 found forces of 0.15 eV/Å (rms), and took 1 step, which moved atoms by up to 0.05 Å. On the saddle as r²SCAN had relaxed it, HSE06 found forces of 0.15 eV/Å (rms), and took 1 step, which moved atoms by up to 0.05 Å.", "In the supercell the potential has 1.31 eV for the saddle that limits its own easiest path, and on the same structures, with no atom moved, a second potential, PET-OMat, has 1.22 eV."]}, "run_times": {"this_property": ["HSE06 single point, 6 runs: from 15 s (25 atoms, 25 k-points) to 69 s (99 atoms, 1 k-point, charged cell) on 16 vCPUs (AMD EPYC), summing to 5.1 min.", "r²SCAN single point, 6 runs: from 7 s (25 atoms, 25 k-points) to 39 s (99 atoms, 1 k-point, charged cell) on 4 vCPUs (AMD EPYC), summing to 3.0 min.", "The learned potential PET-MAD, relaxations and nudged elastic bands for a vacancy's hops, then single points of the smaller cell in PET-OMat (99 atoms, at least 1 path, minima and saddles relaxed again with 199 atoms): 3.4 min on 16 vCPUs (AMD EPYC).", "The learned potential PET-MAD, finite-difference Hessian to precondition DFT's steps, 2 runs (99 atoms): 80 to 84 s each on 4 vCPUs (Intel Xeon).", "Together these used 2.6 vCPU-hours."]}}